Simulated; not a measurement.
{"formula": "Na3Ni2OsO6", "space_group": "C2/m", "property": "relaxed structure and formation energy", "method": {"name": "r²SCAN+U (U = 2.4 eV on Ni)", "program": "dft", "known_error": "On oxides and halides with a U in our tests, it missed measured formation enthalpies by 0.03 eV per atom and volumes by 1% on average. Its competing phases and elements may have used any of our builds. Put on one zero, their energies agreed within 0.13 meV per atom in nine of ten, but about one magnetic run in fifty ended in another state."}, "notes": ["A learned potential took the relaxation's first steps, and DFT finished it. No distortion of lower symmetry was looked for, except any that an order of spins or orbitals brings, so the crystal may be unstable against one.", "The values with spin–orbit coupling rest on a further run, with no atom moved and the spins started along c. All the others leave it out.", "The hull is built from a list of measured and predicted phases of these elements, in the same method. Most of those were relaxed by a learned potential and then loosely by DFT, which in a few left the potential's cell as it was.", "The energies of the metals with a U, and of O₂, F₂ and Cl₂, each have a shift that is fitted to measured formation enthalpies.", "A label such as Na1 counts that element's sites, in the structure's order.", "The formation energy is relative to bcc Na, Ni's fitted energy, hcp Os and O₂'s fitted energy.", "Our list of phases has no other structure of this formula, so none was compared.", "Its gap is called direct or indirect in the zone of the magnetic cell, which is twice as large as the crystal's primitive cell and folds its bands.", "The magnetic orders were compared without spin–orbit coupling, which is strong on Os, and can change which is lowest.", "r²SCAN+U can choose the wrong magnetic order, or give one to a crystal that really has none."], "caution": "Some of these results are doubtful; see the notes after them.", "values": {"formation_energy_eV_per_atom": -1.551, "energy_above_hull_meV_per_atom": 0, "band_gap_eV": 1.28, "gap_is_direct": false, "least_direct_gap_eV": 1.34, "density_g_per_cm3": 6.17, "volume_Å3_per_atom": 10.6, "magnetic_order": "antiferromagnetic", "kind_of_order_is_decided_in_this_method": false, "net_moment_μB_per_formula_unit": 0.0, "formation_energy_with_spin_orbit_eV_per_atom": -1.552, "band_gap_with_spin_orbit_eV": 1.21, "dimensions_of_bonding": 3, "is_polar": false, "nearest_neighbours_Å": {"Os–O": 1.98, "Ni–O": 2.1, "Na–O": 2.32}, "neighbours": {"Na1": "6 O (4 at 2.32 and 2 at 2.42 Å) [NaO₆ octahedron, angles 77 to 103°]", "Na2": "6 O (2 at 2.33, 2 at 2.36 and 2 at 2.38 Å) [NaO₆ octahedron, angles 77 to 101°]", "Ni": "6 O at 2.10 Å [NiO₆ octahedron, angles 80 to 97°]", "Os": "6 O (2 at 1.98 and 4 at 1.99 Å) [OsO₆ octahedron, angles 86 to 94°]", "O1": "1 Os at 1.98 Å, 2 Ni at 2.10 Å and 3 Na (2 at 2.36 and 1 at 2.42 Å)", "O2": "1 Os at 1.99 Å, 2 Ni at 2.10 Å and 3 Na (1 at 2.32, 1 at 2.33 and 1 at 2.38 Å)"}, "shortest_distances_of_other_pairs_Å": {"Na–Na": 2.99, "Ni–Ni": 3.05, "Ni–Os": 3.05, "Na–Ni": 3.14, "Na–Os": 3.16}, "lowest_mixture_of_other_formulas": [{"formula": "Na3OsO4", "space_group": "P2/c", "share_of_atoms": 0.667, "formation_energy_eV_per_atom": -1.674, "structure_is_by_analogy": true}, {"formula": "NiO", "space_group": "Fm-3m", "share_of_atoms": 0.333, "formation_energy_eV_per_atom": -1.234, "structure_is_from": "the Materials Project"}], "energy_above_that_mixture_meV_per_atom": -24}, "structure": {"cell": {"a": 5.292, "b": 9.161, "c": 5.538, "beta": 108.59}, "sites": [["Na", "2a", 0, 0, 0], ["Na", "4g", 0, 0.3269, 0], ["Ni", "4h", 0, 0.1663, 0.5], ["Os", "2d", 0, 0.5, 0.5], ["O", "4i", 0.2516, 0, 0.7031], ["O", "8j", 0.2262, 0.3415, 0.7032]], "relaxed_in": "r²SCAN+U (U = 2.4 eV on Ni)", "before_relaxation": {"source": "a calculated one from the Open Quantum Materials Database", "space_group": "C2/m", "cell": {"a": 5.268, "b": 9.124, "c": 5.562, "beta": 108.33}, "sites": [["Na", "2a", 0, 0, 0], ["Na", "4g", 0, 0.3261, 0], ["Ni", "4h", 0, 0.1663, 0.5], ["Os", "2d", 0, 0.5, 0.5], ["O", "4i", 0.25, 0, 0.7066], ["O", "8j", 0.2281, 0.3403, 0.7059]]}}, "notes_on_the_results": {"notes": ["Through its 6 O, each Na shares edges with 6 Na, 4 Ni and 2 Os, and corners with 4 Ni and 2 Os. Through its 6 O, Ni shares edges with 6 Na, 3 Ni and 3 Os, and corners with 6 Na. Through its 6 O, Os shares edges with 6 Na and 6 Ni, and corners with 6 Na.", "The relaxed crystal is itself among the listed phases, one from OQMD.", "The magnetic order is undecided, since the lowest states are too close to rank with confidence.", "The gap depends on the order: in r²SCAN+U and on the same k-points, another state, with a net moment of 1.0 μB per formula unit, has a gap that is 0.10 eV narrower.", "Occupations of the d shells' natural orbitals, out of 1 for each spin, with U = 2.4 eV on Ni: Ni, majority 1.00 × 3, 0.99 × 2 and minority 1.00 × 3, 0.16, 0.15.", "The crystal has moments on Os, which has no U, and in our tests on such compounds the gap in r²SCAN+U was typically a third of HSE06's."]}, "run_times": {"relaxation_and_ground_state": ["The learned potential PET-OMat, first guess at the structure, which DFT may not use (12 atoms): 8 s on 4 vCPUs (Intel Xeon).", "r²SCAN+U single point, 15 runs: from 8 s (12 atoms, 48 k-points, spin-polarised, light settings) to 33 s (24 atoms, 30 k-points, spin-polarised, light settings) on 4 vCPUs (Intel Xeon), summing to 4.2 min.", "r²SCAN+U single point, 7 runs (spin-polarised): from 6 s (24 atoms, 24 k-points, light settings) to 21 s (24 atoms, 144 k-points) on 16 vCPUs, summing to 74 s.", "r²SCAN+U relaxation, 3 runs (spin-polarised, 6 steps): from 10 s (12 atoms, 84 k-points) to 13 s (24 atoms, 45 k-points) on 16 vCPUs (AMD EPYC), summing to 34 s.", "r²SCAN+U single point with band energies, 3 runs (24 atoms, spin-polarised): from 8 s (32 k-points, bands at 8 k-points) to 27 s (144 k-points, bands at 44 k-points) on 16 vCPUs, summing to 61 s.", "r²SCAN+U+SOC single point with band energies (24 atoms, 32 k-points, bands at 8 k-points): 72 s on 16 vCPUs (Intel Xeon).", "Together these used 81 vCPU-minutes."]}}